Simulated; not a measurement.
{"formula": "NbS2I2", "space_group": "C2/m", "property": "one free layer's structure and bands, and the energy to peel it off the crystal", "method": {"name": "r²SCAN+rVV10, with HSE06 for the gap that is marked so", "program": "dft", "known_error": "In our tests its exfoliation energies lay within the wide scatter of measurements for three crystals and 35% under the one measurement for a fourth, the gaps of 11 monolayers were on average a fifth narrower than tunnelling spectra give on a substrate (which itself narrows them), and the ionisation energies of three dichalcogenides were within 0.15 eV of the usual values on a substrate, so that with the narrow gaps their affinities came out 0.4 to 0.6 eV too large, while wide-gap BN's ionisation energy was 1.5 eV too small. Those tests were all without HSE06."}, "notes": ["Here k is in the reciprocal vectors of the layer's cell.", "The layer's other figures leave out spin–orbit coupling.", "The shortest contact between the crystal's layers is S–S.", "The layer was relaxed with about 14 Å of vacuum between its images, keeping its symmetry, and wasn't tested for distortions or unstable vibrations. Its cell is converged to about 0.3% by its stress, with any steps made between relaxations in fixed cells.", "The space group and the ground state are the bulk crystal's, as are the sizes of the errors in the later notes, though their warnings about the method hold for the layer too.", "The remaining notes are on the crystal's structure and ground state.", "The gap in r²SCAN+rVV10 is typically 20 to 30% too narrow, by our tests."], "caution": "Some of these results are doubtful; see the notes after them.", "values": {"exfoliation_energy_meV_per_Å2": 13.4, "exfoliation_energy_meV_per_atom": 56, "layer_band_gap_eV": 1.72, "layer_gap_is_direct": null, "layer_least_direct_gap_eV": 1.81, "layer_least_direct_gap_at": "k = (0.5, −0.5)", "layer_band_gap_hse06_eV": 2.39, "layer_band_gap_with_spin_orbit_eV": 1.7, "layer_ionisation_energy_eV": 5.75, "layer_electron_affinity_eV": 4.03, "layer_magnetic_order": "none", "layer_thickness_between_outermost_nuclei_Å": 4.07, "layer_strain_when_freed_percent": 0.0, "layer_spacing_in_the_crystal_Å": 6.95, "shortest_contact_between_layers_Å": 3.96}, "structure": {"free_layer": {"layer_group_in_its_standard_setting": "c2/m11", "cell": {"a": 6.847, "b": 6.847, "gamma": 117.28}, "columns": ["element", "x", "y", "height_Å"], "atoms": [["Nb", 0.1216, 0.8784, 0.0], ["Nb", 0.8784, 0.1216, 0.0], ["S", 0.9719, 0.9719, -2.034], ["S", 0.7421, 0.7421, -0.858], ["S", 0.2579, 0.2579, 0.858], ["S", 0.0281, 0.0281, 2.034], ["I", 0.1209, 0.5178, -1.669], ["I", 0.5178, 0.1209, -1.669], ["I", 0.4822, 0.8791, 1.669], ["I", 0.8791, 0.4822, 1.669]], "relaxed_in": "r²SCAN+rVV10"}, "bulk_crystal": {"cell": {"a": 7.127, "b": 11.694, "c": 7.342, "beta": 108.71}, "sites": [["Nb", "4g", 0, 0.1216, 0], ["S", "4i", 0.1228, 0, 0.2932], ["S", "4i", 0.299, 0, 0.1261], ["I", "8j", 0.2422, 0.1979, 0.7618]], "relaxed_in": "r²SCAN+rVV10", "starting_structure": "a calculated one, made by putting other elements into a structure from the Materials Project or the Crystallography Open Database and relaxing it with the learned potential PET-OMat"}}, "ground_state": {"method": "r²SCAN+rVV10", "program": "dft", "energy_above_hull_meV_per_atom": 0, "magnetic_order": "none"}, "notes_on_the_results": {"notes": ["The layer's gap comes out indirect, with its valence top at a point near k = (0.26, −0.26) and its conduction bottom at k = (0.5, −0.5), but by under 0.1 eV, too little for the method to settle.", "In HSE06, by the DFT code, at the same positions and without spin–orbit coupling, the layer's gap is 2.39 eV, indirect by 0.10 eV. The crystal's gap in HSE06 is 2.16 eV.", "In the DFT code's r²SCAN+rVV10, the layer's gap is 1.70 eV with spin–orbit coupling and 1.72 eV without."]}, "run_times": {"this_property": ["r²SCAN+rVV10 single point, 10 runs (10 atoms): from 8 s to 29 s (both of those: 4×4×4 k-mesh) on 4 vCPUs, summing to 2.6 min.", "r²SCAN+rVV10 relaxation in a fixed cell, 3 runs (10 atoms, 16 k-points, cell with vacuum): from 9 s to 18 s (both of those: 6 steps) on 16 vCPUs, summing to 39 s.", "r²SCAN+rVV10 single point with band energies, 6 runs (10 atoms, cell with vacuum): from 7 s (12 k-points, bands at 34 k-points) to 19 s (16 k-points, bands at 40 k-points) on 16 vCPUs, summing to 67 s.", "HSE06 single point with band energies (10 atoms, 12 k-points, bands at 3 k-points, cell with vacuum): 29 s on 32 vCPUs (Intel Xeon).", "HSE06 single point with band energies (10 atoms, 36 k-points, bands at 3 k-points): 32 s on 16 vCPUs (Intel Xeon).", "r²SCAN+rVV10+SOC single point with band energies (10 atoms, 9 k-points, bands at 11 k-points, cell with vacuum): 11 s on 16 vCPUs (AMD EPYC).", "Together these used 66 vCPU-minutes."]}}